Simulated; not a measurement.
{"material": "amorphous SiO₂/largely crystalline HfO₂ with an oxide layer of 75% P and 25% Ge", "family": "dipole layers between amorphous silica and largely crystalline hafnia", "design": {"dopant": "P", "codopant": "Ge", "share": 25}, "added_cations_1e14_per_cm2": {"Ge": 1.81, "P": 5.44}, "method": "Learned potentials made this structure. NEP89 quenched the two films, and PET-MAD relaxed them, and then, with every mass set to 25 u, melted the middle of the stack at 5000 K, held it at 3200 K for 4.5 ps, cooled it to 1400 K in 9 ps and then to 100 K, and relaxed it. r²SCAN at 500 eV (PAW, Γ point, dipole correction) then relaxed it for up to 12 steps, towards 0.12 eV/Å. Atoms tagged 0 stayed where the potentials put them, and those tagged 2 moved as one body. The undoped stacks' and crystalline oxides' values were calculated beforehand in the DFT code, with the same PAW files. A threshold shift is the vacuum step of a blank, which is the same stack with a layer of HfO₂, less this stack's. In trials with P alone, no chain of bonds joined the silica to the hafnia in 3 of 16 cells. The shift of such a cell is that of two separate faces with the oxide between them, and not of a bonded gate stack.", "check_against_measurements": "This method missed its check: for six elements, differences between mean shifts were 0.32 V off, where 0.25 was allowed and predicting no change gives 0.44. That supports a large change's direction, and not its size. The other quantities are unchecked. No measured shift was compared for Ge. No measured shift was compared for P.", "limits": "There is no silicon channel, gate metal or fixed charge, and the layer was put at the interface by hand. The potentials have no explicit long-range electrostatics. PET-MAD's energies favour large dipoles more than r²SCAN's do, so it probably exaggerates differences between layers. The slab's free faces can set its gap. The melt's height is fixed by an assumed volume for each oxide, which the added thickness mostly repeats.", "note": "This is one small glass. Its step scatters from glass to glass by 0.6 to 1.2 V, depending on the layer, so only the mean of many is a prediction. A state's shares are as the DFT code divides it among the atoms, and another division would give other shares.", "zero_of_the_shifts": "The blank only adds HfO₂ to HfO₂, which should shift nothing, yet its vacuum step lies 0.26 ± 0.05 V from that of the stack with no layer, for an unknown cause. So the zero of these shifts is unsure by about that much, and those from the blank were mostly more negative than the measured ones. This layer's mean shift is negative from the blank and positive from the stack with no layer, so the calculation doesn't show which way it moves a threshold.", "threshold_shift_of_all_cells_V": {"mean": -0.185, "standard_error": 0.107, "cells": 119, "mean_from_the_stack_with_no_layer": 0.08}, "r2SCAN": {"vacuum_step_hafnia_less_silica_eV": -4.003, "slab_gap_eV": 1.446, "highest_filled_state_shares": {"O": 0.95, "Si": 0.05, "Hf": 0.0, "P": 0.0, "Ge": 0.0}, "lowest_empty_state_shares": {"O": 0.39, "Si": 0.0, "Hf": 0.61, "P": 0.0, "Ge": 0.0}, "threshold_shift_V": 2.174, "largest_force_left_eV_per_angstrom": 0.069, "dopants": {"Ge": {"effective_coordination_number": 3.94, "oxygen_bond_angstrom": 1.759, "share_of_its_oxygens_on_Si": 0.29, "share_of_its_oxygens_on_Hf": 0.29}, "P": {"effective_coordination_number": 3.84, "oxygen_bond_angstrom": 1.532, "share_of_its_oxygens_on_Si": 0.09, "share_of_its_oxygens_on_Hf": 0.64}}, "Si_O_Si_bridges": 46, "oxygens_on_one_Si": 5, "O_O_bonds": 0}, "structure_from_the_learned_potentials": {"cell_angstrom": [10.5, 10.5, 30.0], "elements": "O O Si O O Si O O O O Si Si O Si O O Si Si Si O Si O O O Si Si O O O O Si Si O O O O Si O O O O O Si O Si Si O Si O O O O Si O O O O O O O O Si O Si Si Si O O Si O O O O O Hf O O O O O O Hf Hf Hf Hf O Hf Hf O O O O O O O Hf O Hf O O O O O O Hf O Hf Hf O O Hf O Hf O O O O O Hf Hf Hf O O Hf O O O Hf O O O Hf Hf O O Hf O O O O Hf Hf O O O P P O O O P P O O O P O P O O Ge O O O O O Ge O O O O", "tags": "100111001101111001110010100101000110100000010100001100010110011111110101211221212111122111112222212112211222112221221111111122221112212212112222111111111111111111111111111", "positions_angstrom": [[2.012, 6.076, 11.611], [4.109, 6.675, 7.411], [1.584, 4.051, 7.934], [0.049, 9.816, 17.228], [6.76, 5.94, 11.337], [2.678, 4.809, 10.92], [2.352, 7.379, 5.657], [8.678, 5.124, 7.551], [3.017, 1.866, 10.286], [8.822, 3.297, 9.615], [1.629, 8.667, 6.378], [8.112, 5.699, 12.213], [0.974, 8.261, 12.562], [1.5, 8.806, 9.564], [6.295, 10.021, 12.068], [1.655, 8.47, 8.004], [7.398, 9.168, 8.467], [2.515, 7.665, 12.105], [7.753, 10.317, 11.417], [2.775, 3.6, 12.041], [3.836, 0.393, 6.236], [2.869, 3.189, 7.466], [3.162, 6.92, 13.512], [0.127, 3.354, 7.77], [3.197, 6.865, 15.077], [7.943, 5.652, 6.187], [7.91, 9.407, 5.367], [2.592, 8.056, 10.445], [6.96, 10.434, 7.547], [1.883, 10.385, 9.475], [5.672, 6.67, 7.83], [6.789, 10.482, 5.926], [5.194, 10.15, 5.686], [0.006, 8.521, 10.175], [3.718, 8.954, 12.383], [5.534, 3.272, 6.592], [10.062, 8.29, 11.744], [0.074, 8.82, 5.89], [6.182, 8.06, 8.526], [6.534, 6.389, 6.499], [7.602, 4.289, 5.314], [2.514, 9.981, 5.984], [3.943, 3.288, 6.236], [4.52, 10.252, 10.188], [9.007, 8.393, 6.093], [4.671, 10.125, 11.823], [3.984, 0.674, 7.841], [2.973, 6.073, 6.405], [8.116, 2.613, 7.217], [3.692, 1.853, 5.482], [8.016, 1.461, 11.402], [1.881, 4.388, 9.537], [9.042, 3.619, 8.065], [3.614, 4.779, 5.582], [7.008, 1.477, 5.281], [9.25, 2.85, 17.576], [8.846, 6.849, 5.54], [1.699, 1.476, 12.965], [8.522, 4.129, 12.002], [8.65, 8.45, 7.691], [5.913, 5.393, 8.798], [3.364, 0.545, 9.375], [6.391, 3.472, 10.6], [7.929, 3.015, 10.935], [2.932, 2.0, 11.928], [5.81, 4.988, 10.371], [9.203, 6.86, 11.961], [4.26, 5.142, 10.672], [7.038, 2.917, 6.051], [7.756, 9.751, 9.896], [1.665, 5.462, 7.156], [4.194, 1.098, 12.438], [0.486, 6.067, 24.712], [4.711, 0.826, 19.362], [0.342, 7.832, 16.425], [8.126, 7.808, 22.703], [5.406, 0.813, 22.898], [3.686, 8.125, 18.862], [8.17, 2.556, 24.658], [4.613, 7.326, 15.769], [0.48, 2.567, 24.717], [5.161, 9.378, 18.689], [10.387, 9.423, 19.285], [10.491, 6.064, 19.236], [2.642, 7.94, 20.449], [0.479, 9.57, 24.719], [6.878, 4.308, 24.285], [7.816, 7.964, 20.616], [9.618, 0.809, 19.245], [6.894, 6.517, 16.112], [4.028, 9.478, 21.079], [3.488, 4.104, 19.075], [8.126, 4.306, 22.7], [8.17, 9.553, 24.664], [5.405, 4.313, 22.895], [1.628, 7.818, 24.289], [0.155, 0.815, 22.901], [3.044, 0.766, 20.551], [2.876, 7.824, 22.703], [4.008, 2.599, 21.054], [9.267, 5.954, 20.96], [8.126, 0.805, 22.705], [5.405, 7.816, 22.897], [9.164, 2.679, 21.089], [2.336, 4.084, 20.595], [0.153, 7.818, 22.903], [4.29, 2.564, 23.184], [6.876, 7.808, 24.288], [2.564, 1.097, 15.676], [1.517, 9.663, 20.434], [1.626, 0.818, 24.292], [8.175, 6.052, 24.658], [9.541, 2.562, 23.187], [6.91, 9.737, 20.02], [5.729, 2.561, 24.712], [2.921, 9.569, 24.663], [1.025, 3.62, 14.727], [2.205, 0.943, 18.276], [7.911, 4.235, 20.655], [0.492, 2.327, 18.652], [5.058, 2.856, 18.977], [8.294, 4.546, 16.061], [6.728, 3.335, 17.617], [8.088, 0.912, 20.579], [2.877, 4.316, 22.699], [2.926, 6.068, 24.653], [2.924, 2.571, 24.661], [9.543, 6.062, 23.186], [0.984, 7.792, 18.584], [9.233, 9.5, 21.066], [6.779, 6.11, 21.348], [9.539, 9.565, 23.19], [6.875, 0.808, 24.29], [6.053, 7.351, 19.486], [5.733, 6.062, 24.709], [4.293, 6.065, 23.181], [6.841, 2.458, 20.184], [0.155, 4.313, 22.901], [9.074, 7.792, 19.087], [1.528, 2.17, 20.458], [1.631, 4.315, 24.287], [4.289, 9.565, 23.188], [5.728, 9.561, 24.716], [2.876, 0.822, 22.706], [8.309, 0.226, 16.395], [8.091, 5.938, 15.323], [3.255, 1.007, 17.062], [0.517, 4.148, 19.488], [7.718, 5.671, 13.871], [2.922, 5.379, 15.721], [6.042, 7.93, 15.79], [8.134, 3.854, 17.497], [0.503, 5.739, 17.114], [5.919, 4.762, 19.644], [4.035, 10.206, 17.108], [9.654, 10.388, 15.933], [10.394, 1.138, 15.333], [5.638, 6.111, 20.296], [1.614, 6.134, 20.535], [6.562, 8.521, 14.572], [1.337, 1.888, 14.611], [9.346, 6.725, 15.44], [8.455, 4.897, 18.648], [9.95, 9.156, 15.076], [4.181, 2.215, 17.228], [4.249, 6.218, 20.941], [1.487, 4.521, 16.198], [1.554, 3.151, 17.23], [2.056, 7.853, 15.68], [6.205, 8.651, 17.132], [9.001, 9.507, 12.113]]}, "structure_after_r2SCAN": {"cell_angstrom": [10.5, 10.5, 30.0], "elements": "O O Si O O Si O O O O Si Si O Si O O Si Si Si O Si O O O Si Si O O O O Si Si O O O O Si O O O O O Si O Si Si O Si O O O O Si O O O O O O O O Si O Si Si Si O O Si O O O O O Hf O O O O O O Hf Hf Hf Hf O Hf Hf O O O O O O O Hf O Hf O O O O O O Hf O Hf Hf O O Hf O Hf O O O O O Hf Hf Hf O O Hf O O O Hf O O O Hf Hf O O Hf O O O O Hf Hf O O O P P O O O P P O O O P O P O O Ge O O O O O Ge O O O O", "tags": "100111001101111001110010100101000110100000010100001100010110011111110101211221212111122111112222212112211222112221221111111122221112212212112222111111111111111111111111111", "positions_angstrom": [[1.927, 6.142, 11.55], [4.109, 6.675, 7.411], [1.584, 4.051, 7.934], [0.131, 10.081, 16.894], [6.76, 6.019, 11.235], [2.657, 4.896, 10.886], [2.352, 7.379, 5.657], [8.678, 5.124, 7.551], [3.062, 1.958, 10.184], [8.788, 3.325, 9.616], [1.629, 8.667, 6.378], [8.118, 5.778, 12.065], [0.959, 8.292, 12.548], [1.508, 8.876, 9.532], [6.26, 10.106, 12.063], [1.655, 8.47, 8.004], [7.398, 9.168, 8.467], [2.498, 7.727, 12.025], [7.722, 10.361, 11.401], [2.814, 3.685, 12.004], [3.836, 0.393, 6.236], [2.869, 3.189, 7.466], [3.289, 6.927, 13.323], [0.127, 3.354, 7.77], [3.329, 7.016, 14.878], [7.943, 5.652, 6.187], [7.91, 9.407, 5.367], [2.61, 8.126, 10.406], [6.96, 10.434, 7.547], [1.884, 10.453, 9.463], [5.672, 6.67, 7.83], [6.789, 10.482, 5.926], [5.194, 10.15, 5.686], [0.02, 8.618, 10.151], [3.64, 9.084, 12.397], [5.534, 3.272, 6.592], [10.056, 8.359, 11.693], [0.074, 8.82, 5.89], [6.182, 8.06, 8.526], [6.534, 6.389, 6.499], [7.602, 4.289, 5.314], [2.514, 9.981, 5.984], [3.943, 3.288, 6.236], [4.503, 10.304, 10.189], [9.007, 8.393, 6.093], [4.636, 10.205, 11.816], [3.984, 0.674, 7.841], [2.973, 6.073, 6.405], [8.116, 2.613, 7.217], [3.692, 1.853, 5.482], [7.992, 1.506, 11.405], [1.876, 4.402, 9.533], [9.042, 3.619, 8.065], [3.614, 4.779, 5.582], [7.008, 1.477, 5.281], [9.227, 3.047, 17.314], [8.846, 6.849, 5.54], [1.604, 1.584, 12.706], [8.502, 4.196, 11.971], [8.65, 8.45, 7.691], [5.913, 5.393, 8.798], [3.372, 0.589, 9.343], [6.346, 3.516, 10.642], [7.893, 3.055, 10.925], [2.946, 2.098, 11.798], [5.777, 5.028, 10.355], [9.229, 6.912, 11.842], [4.24, 5.261, 10.678], [7.038, 2.917, 6.051], [7.736, 9.764, 9.9], [1.665, 5.462, 7.156], [4.154, 1.194, 12.407], [0.515, 6.348, 24.297], [4.777, 1.128, 18.974], [0.432, 8.109, 16.036], [8.155, 8.089, 22.288], [5.435, 1.094, 22.484], [3.75, 8.382, 18.456], [8.2, 2.837, 24.243], [4.728, 7.508, 15.571], [0.51, 2.848, 24.302], [5.202, 9.667, 18.312], [10.443, 9.686, 18.909], [10.549, 6.329, 18.84], [2.666, 8.211, 20.004], [0.508, 9.851, 24.304], [6.907, 4.588, 23.87], [7.882, 8.203, 20.194], [9.655, 1.05, 18.902], [7.002, 6.721, 15.989], [4.076, 9.76, 20.656], [3.509, 4.375, 18.672], [8.155, 4.586, 22.285], [8.199, 9.834, 24.249], [5.434, 4.594, 22.48], [1.657, 8.099, 23.874], [0.185, 1.096, 22.486], [3.079, 1.049, 20.12], [2.905, 8.105, 22.288], [4.049, 2.883, 20.657], [9.281, 6.258, 20.565], [8.155, 1.086, 22.29], [5.434, 8.097, 22.482], [9.188, 2.959, 20.682], [2.374, 4.363, 20.196], [0.182, 8.098, 22.488], [4.319, 2.844, 22.769], [6.906, 8.089, 23.873], [2.499, 1.313, 15.374], [1.564, 9.948, 20.065], [1.655, 1.098, 23.878], [8.204, 6.333, 24.243], [9.57, 2.843, 22.772], [6.961, 10.001, 19.627], [5.758, 2.842, 24.297], [2.951, 9.85, 24.248], [1.051, 3.877, 14.426], [2.26, 1.195, 17.97], [7.928, 4.506, 20.251], [0.502, 2.586, 18.334], [5.088, 3.147, 18.534], [8.448, 4.78, 15.761], [6.742, 3.63, 17.208], [8.1, 1.176, 20.164], [2.906, 4.597, 22.284], [2.956, 6.349, 24.238], [2.953, 2.852, 24.246], [9.572, 6.343, 22.771], [1.079, 8.061, 18.272], [9.264, 9.745, 20.674], [6.796, 6.372, 20.965], [9.568, 9.846, 22.775], [6.904, 1.089, 23.875], [6.106, 7.62, 19.094], [5.762, 6.342, 24.294], [4.323, 6.345, 22.766], [6.878, 2.738, 19.766], [0.184, 4.593, 22.486], [9.138, 8.054, 18.667], [1.56, 2.451, 20.121], [1.66, 4.596, 23.872], [4.318, 9.846, 22.773], [5.757, 9.842, 24.301], [2.905, 1.103, 22.291], [8.335, 0.395, 16.132], [8.145, 6.188, 15.082], [3.265, 1.258, 16.704], [0.537, 4.42, 19.138], [7.659, 5.873, 13.697], [3.041, 5.568, 15.6], [6.156, 8.102, 15.546], [8.17, 4.097, 17.153], [0.556, 6.004, 16.772], [5.942, 5.046, 19.239], [4.067, 10.471, 16.745], [9.681, 10.647, 15.628], [10.342, 1.454, 15.08], [5.676, 6.389, 19.893], [1.657, 6.396, 20.16], [6.713, 8.579, 14.298], [1.288, 2.132, 14.302], [9.377, 7.018, 15.146], [8.486, 5.155, 18.294], [10.041, 9.456, 14.742], [4.177, 2.481, 16.828], [4.288, 6.502, 20.534], [1.542, 4.755, 15.887], [1.544, 3.385, 16.917], [2.188, 8.048, 15.419], [6.297, 8.95, 16.811], [8.98, 9.551, 12.097]]}, "run_times": ["melt and quench of 2 cells with the learned potential PET-MAD, 64 runs (171 atoms): 2,592 to 8,457 s each on 4 vCPUs (AMD EPYC, Intel Xeon).", "r²SCAN relaxation, 127 runs (171 atoms): 116 to 1,870 s each on 16 vCPUs (AMD EPYC, Intel Xeon).", "HSE06 single point, 4 runs (171 atoms): 499 to 594 s each on 16 vCPUs (AMD EPYC)."]}